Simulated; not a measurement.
{"formula": "K4SrSi3O9", "space_group": "Ama2", "property": "electronic permittivity and Born charges", "method": {"name": "HSE06 perturbation theory, with the ions held, on the structure from r²SCAN", "program": "dft", "known_error": "In our tests of HSE06 on 19 crystals without moments, the electronic permittivity was typically 2% from the measured one, and at worst 35% too low."}, "notes": ["The indices and the reflectance, at normal incidence, hold well below the gap and above the vibrations, and the polarisability is by Clausius and Mossotti's relation. A single permittivity is a mean over directions, and the single index and the reflectance follow from the mean electronic permittivity. The principal indices are listed lowest first, and the birefringence is their spread.", "Tensors have x along a and y in the plane of a and b, and a Born tensor is that of the atom at its site's listed position, with a row for each direction of the field. An element's sites are numbered in the structure's order.", "The remaining notes are on the crystal's structure and ground state.", "The gap in r²SCAN is typically 20 to 30% too narrow, by our tests."], "caution": "Some of these results are doubtful; see the notes after them.", "structure": {"cell": {"a": 10.999, "b": 7.945, "c": 11.919}, "sites": [["K", "4a", 0, 0, 0], ["K", "4a", 0, 0, 0.4441], ["K", "4b", 0.25, 0.0539, 0.6566], ["K", "4b", 0.25, 0.2234, 0.9491], ["Sr", "4b", 0.25, 0.4901, 0.7099], ["Si", "4b", 0.25, 0.2758, 0.4089], ["Si", "8c", 0.0311, 0.3057, 0.2305], ["O", "4a", 0, 0, 0.6847], ["O", "4b", 0.25, 0.074, 0.4192], ["O", "4b", 0.25, 0.378, 0.524], ["O", "8c", 0.0903, 0.2802, 0.778], ["O", "8c", 0.1027, 0.2134, 0.1314], ["O", "8c", 0.1289, 0.3385, 0.3362]], "relaxed_in": "r²SCAN", "starting_structure": "a calculated one from the Materials Project"}, "values": {"electronic_permittivity": 2.47, "refractive_index": 1.57, "principal_refractive_indices": [1.569, 1.57, 1.573], "birefringence": 0.003, "reflectance_below_the_gap": 0.049, "electronic_polarisability_Å3_per_formula_unit": 20.4, "electronic_permittivity_tensor": [[2.47, 0, 0], [0, 2.46, 0], [0, 0, 2.47]], "born_charges_e": [{"site": "K1", "mean": 1.17, "tensor": [[1.16, -0.04, 0], [-0.03, 1.1, 0], [0, 0, 1.24]]}, {"site": "K2", "mean": 1.19, "tensor": [[1.18, 0.05, 0], [0.06, 1.12, 0], [0, 0, 1.26]]}, {"site": "K3", "mean": 1.17, "tensor": [[1.22, 0, 0], [0, 1.16, -0.07], [0, -0.08, 1.12]]}, {"site": "K4", "mean": 1.21, "tensor": [[1.12, 0, 0], [0, 1.18, -0.05], [0, -0.09, 1.33]]}, {"site": "Sr", "mean": 2.46, "tensor": [[2.36, 0, 0], [0, 2.53, 0.06], [0, 0.11, 2.48]]}, {"site": "Si1", "mean": 3.0, "tensor": [[3.07, 0, 0], [0, 2.8, 0.18], [0, 0.1, 3.13]]}, {"site": "Si2", "mean": 2.97, "tensor": [[3.15, -0.03, 0.09], [-0.08, 3.07, -0.15], [0.01, 0.16, 2.7]]}, {"site": "O1", "mean": -1.85, "tensor": [[-1.4, 0.46, 0], [0.37, -2.91, 0], [0, 0, -1.23]]}, {"site": "O2", "mean": -1.75, "tensor": [[-1.42, 0, 0], [0, -2.13, -0.06], [0, 0.02, -1.7]]}, {"site": "O3", "mean": -1.82, "tensor": [[-1.37, 0, 0], [0, -1.67, -0.5], [0, -0.57, -2.41]]}, {"site": "O4", "mean": -1.76, "tensor": [[-2.15, -0.38, -0.16], [-0.43, -1.69, -0.12], [-0.1, -0.02, -1.45]]}, {"site": "O5", "mean": -1.74, "tensor": [[-1.68, 0.24, 0.16], [0.28, -1.7, -0.25], [0.23, -0.26, -1.85]]}, {"site": "O6", "mean": -1.85, "tensor": [[-2.27, 0.17, -0.93], [0.19, -1.27, 0.04], [-0.84, -0.02, -2.01]]}]}, "ground_state": {"method": "r²SCAN", "program": "dft", "energy_above_hull_meV_per_atom": 0, "magnetic_order": "none"}, "notes_on_the_results": {"notes": ["The structure's stability wasn't tested in HSE06. In r²SCAN a vibration at Γ is imaginary, at 28i cm⁻¹."]}, "run_times": {"this_property": ["HSE06 single point (34 atoms, 8 k-points): 76 s on 16 vCPUs (Intel Xeon).", "HSE06 DFPT permittivity and Born charges with their ground state (34 atoms, 8 k-points, further k-points of its own for the field's response): 2.5 min on 32 vCPUs (Intel Xeon).", "Together these used 1.7 vCPU-hours."]}}